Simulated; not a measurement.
{"formula": "Ba3SrGe2", "space_group": "Ibam", "property": "electric field gradients and quadrupole couplings", "method": {"name": "r²SCAN", "program": "dft", "known_error": "In our tests on 74 crystals, 83 quadrupole couplings of various elements lay typically 10% from the measured ones, and within 25% four times in five, though small ones can be far off."}, "notes": ["The gradients are for atoms at rest. Vzz is the tensor's principal value of largest size. A coupling is the size of eQVzz/h, for the isotope's tabulated quadrupole moment Q (Stone, IAEA, INDC(NDS)-0833, 2021). A site's number counts its element's sites in the structure's order."], "caution": "The crystal's structure or ground state is in some doubt; see the notes after the results.", "values": {"sites": {"Ba1": {"Vzz_1e21_V_per_m2": 7.39, "asymmetry": 0.16, "Vzz_axis": "along c (towards a neighbouring Ba)", "isotope": "137Ba", "quadrupole_coupling_size_MHz": 42.2, "highest_NQR_line_MHz": 21.2}, "Ba2": {"Vzz_1e21_V_per_m2": 6.14, "asymmetry": 0.26, "Vzz_axis": "at 38° to its shortest bond (to Ge)", "isotope": "137Ba", "quadrupole_coupling_size_MHz": 35.0, "highest_NQR_line_MHz": 17.7}, "Sr": {"Vzz_1e21_V_per_m2": 1.26, "asymmetry": 0.14, "isotope": "87Sr", "quadrupole_coupling_size_MHz": 9.31, "highest_NQR_line_MHz": 1.55}, "Ge": {"Vzz_1e21_V_per_m2": 1.12, "asymmetry": 0.66, "isotope": "73Ge", "quadrupole_coupling_size_MHz": 5.29, "highest_NQR_line_MHz": 0.849}}}, "structure": {"cell": {"a": 7.678, "b": 16.413, "c": 7.502}, "sites": [["Ba", "4a", 0, 0, 0.25], ["Ba", "8j", 0.2177, 0.311, 0], ["Sr", "4b", 0.5, 0, 0.25], ["Ge", "8j", 0.2341, 0.6165, 0]], "relaxed_in": "r²SCAN", "starting_structure": "a calculated one from the Alexandria database"}, "ground_state": {"method": "r²SCAN", "program": "dft", "energy_above_hull_meV_per_atom": 54, "magnetic_order": "none"}, "notes_on_the_results": {"notes": ["The remaining notes are on the crystal's structure and ground state.", "In r²SCAN, a gap as narrow as this crystal's is often half the real one, or less."]}, "run_times": {"this_property": ["r²SCAN single point with electric field gradients (12 atoms, 75 k-points): 17 s on 4 vCPUs (AMD EPYC)."]}}